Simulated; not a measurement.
{"subject": "A step of wet etching: the Sn–O bond of Sn(OH)₃–OZn(OH)(H₂O)₂, attacked in water by HCl, with 3 further water molecules", "context": "The cluster is a free molecule that stands for one site of an oxide of In, Ga, Zn or Sn, such as IGZO or ITO, with no lattice to hold it. A metal starts with at most four neighbours here, fewer than it has in many solids, and so may react far more easily than its film. Its levels include its uptake of water, which is taken to be fast, so they aren't like for like with a nonmetal's. It can take up only the case's own few waters, which it shares with any second metal, so it may still have too few. The etchant is met in hydrochloric acid and the SC-2 clean. Clusters and etchants are crossed systematically, so this needn't be a workable etch, and one step's rate isn't a film's etch rate.", "cluster_smiles": "[OH][Zn](<-[OH2])(<-[OH2])[O:2][Sn:1]([OH])([OH])[OH]", "etchant_smiles": "[ClH:3]", "numbered_atoms": "1 is the centre, 2 leaves it, and 3 or an atom like it attacks. Protons on N, O, S and halogens are free to move, so the names are of the starting forms.", "total_charge": 0, "method": {"search": "A learned potential (OrbMol-v2), with a correction for the solvent that we fitted to DFT, searched at random for the complexes, intermediates and saddles, with protons passing directly or by way of the other molecules. It kept only paths on which the named etchant breaks the named bond, though a water may bind the centre too, and which leave the cluster's other bonds whole. So an attack by another of the molecules, on another bond or on a capping group may be faster. It also left out structures with a further bridge to a metal, which can be much lower. Most of that search ran on a quicker network that we taught to copy the potential, which then refined the lowest. A second search tried more of the waters on each metal, and other ways of sharing them and their protons, at the minima and saddles of the likelier paths, and a third did so again at those that then seemed to decide the barrier. DFT converged those that seemed clearly lower, and ωB97M-V chose among them. B3LYP-D4 binds each of a metal's ligands about 10 kJ/mol more weakly than ωB97M-V. That, and its liking for H₃O⁺, were then allowed for in choosing those forms, the paths and the side wells. All structures are closed shells, so no path by way of radicals, or of the solid's own electrons and holes, was searched.", "structures_and_vibrations": "B3LYP-D4 in PySCF, in a C-PCM continuum of water with SMD's radii (but at least 2 Å for metals), then converged the lowest candidates, followed each saddle downhill to both its ends by relaxations in short steps, and gave the vibrations, by differences of its forces. Its basis is def2-SVP on H to F, and def2-TZVP on heavier atoms without the main groups' f functions, with diffuse functions on N, chalcogens and halogens. Every structure, vibration and energy here is from DFT or beyond. ", "energies": "Final energies are single points by PySCF, in the def2-TZVPD basis with density fitting, in SMD's continuum of water at 25 °C, with SMD18's radii for Br and I and at least 2 Å for each metal. Elements past Kr have def2's scalar-relativistic core potentials, and there is no other relativity, no spin–orbit coupling and no counterpoise correction. The second continuum is C-PCM, with 1.2 times the van der Waals radii (1.32 Å for H, and at least 2.4 Å for metals) and no surface tensions. The values in a vacuum are on the same structures. There most ions with two or more negative charges don't bind their last electrons, which only the basis holds in. CCSD(T) is a composite estimate of its basis limit in a vacuum, with ωB97M-V's solvation energy added: Hartree–Fock in quadruple zeta, MP2's correlation extrapolated from triple and quadruple zeta (both by PySCF), and Psi4's DLPNO-CCSD(T) less its local MP2 in triple zeta, with its normal cut-offs, but for a tight one on pairs and looser ones on triples. The bases are jun-cc-pV(n+d)Z for H, B to F and Al to Cl, cc-pwCVnZ for the d block, and aug-cc-pwCVnZ less its highest diffuse shell for the heavier p block, with core potentials from Cu on. The d block's outer cores and the heavier p block's d shells are correlated, and other cores are frozen. On 14 small reactions of ours, the local approximation was 0.014 eV (0.6% of their mean size) from canonical CCSD(T) on average, and at most 0.04 eV (3%), and bound every complex a little too weakly.", "charges_and_bond_orders": "Charges, Wiberg's bond orders (both in intrinsic atomic orbitals) and frontier levels are ωB97M-V's in SMD. Atoms are numbered by their lines in that point's own structure, and angles are in degrees.", "free_energies": "A free energy adds to each method's energy the zero-point and thermal terms of a rigid rotor and harmonic oscillator, with Grimme's free-rotor entropy for soft modes, at 1 mol/L. Each state is the lowest arrangement that was found for it, with no symmetry number or entropy of conformers, so values are for one bond. Changes of conformer and of hydrogen bonds, the moves of protons away from an intermediate's centre or within the reactants' and products' complexes, and a metal's uptake of water are all taken to be fast.", "barriers_and_rates": "The barrier is the largest rise in free energy along the path, from the separate reactants, their complex, or any intermediate that is reached before that rise's top. B3LYP-D4, with estimated thermal terms, judges which minima off the path are so reached. But where such a minimum seemed deep enough to raise the barrier, and its way in lay within about 30 kJ/mol of that top, ωB97M-V at 25 °C settles it for all methods. Every method's barrier is along the path that is lowest by ωB97M-V, which needn't be its own lowest. Rates are Eyring's, with no tunnelling or recrossing. The continuum is that of pure water at 25 °C at every temperature, which is a rough stand-in for a hot or concentrated bath, and its own entropy is counted in the energy. Bringing molecules together costs a gas's entropy here, so a barrier from the separate reactants probably grows too fast with temperature, by roughly 15 kJ/mol in 100 K, and these rates give no reliable activation energy."}, "known_errors": "These calculations missed their check against measurements, in every method. On 31 measured rates of molecules in water, ωB97M-V's barriers are 13 kJ/mol (17%) off on average, which is over a hundredfold in rate. It orders 49 of 53 clearly different pairs of molecules' rates rightly, but its differences are about as far off as the measured ones are large. Against 19 etch rates of Si, Ge and their compounds, each taken as one site's barrier, it's 27 kJ/mol (30%) off, and orders only 16 of 21 clear pairs rightly, so it doesn't predict selectivities. Its 22 activation energies are 30 kJ/mol (51%) too low on average. No molecule tested an oxidation, fluoride's attack on Si, or any bond of Si or Ge but Si–O, and nothing tested HfO₂, ZrO₂, a low-k film or any III–V compound but AlN. For metals, ωB97M-V's barriers are 15 kJ/mol (29%) too low on average for eight exchanges on dissolved Al and Ga. Against nine etch rates of metals' oxides they are 44 (54%) too low, and order only 8 of 14 clear pairs rightly. In our own tests, three new searches in place of the one, with an earlier and less thorough way of following them up, moved 102 barriers by 4 kJ/mol (6%) on average, 13 of them by over 10, and by at most 26. Converging and vibrating the structures again in a triple-zeta basis on every atom moved 21 smaller cases' barriers by 1.2 kJ/mol (1.4%) on average, and by at most 4. The forces leave out the grid's response. Adding it, on a finer grid, moved 34 structures' free energies by 0.3 kJ/mol on average (0.4% of a typical barrier), and by at most 3.", "separate_reactants": {"about": "The zero of every level is the cluster alone at 1 mol/L, and the etchant together with its waters at 1 mol/L, each in the continuum. That leaves out the coming together of Cl⁻ and H₃O⁺ from a dilute bath, whose free energy is +22 kJ/mol by ωB97M-V at 1 mol/L, from three waters round each. Its metal has taken up no more water there, so the other levels include any that it then binds.", "cluster": {"centre": "Sn6", "centre's_charge": 1.97, "centre's_neighbours": [{"atoms": "Sn6–O5", "group": "O(Zn), which leaves", "length_ang": 1.933, "bond_order": 0.9, "charge": -1.22, "hydrogen_bonds_accepted": 0}, {"atoms": "Sn6–O7", "group": "OH", "length_ang": 1.982, "bond_order": 0.71, "charge": -0.91, "hydrogen_bonds_accepted": 0, "angle_from_the_leaving_atom": 121}, {"atoms": "Sn6–O8", "group": "OH", "length_ang": 2.014, "bond_order": 0.61, "charge": -0.91, "hydrogen_bonds_accepted": 1, "angle_from_the_leaving_atom": 104}, {"atoms": "Sn6–O9", "group": "OH", "length_ang": 2.008, "bond_order": 0.62, "charge": -0.9, "hydrogen_bonds_accepted": 1, "angle_from_the_leaving_atom": 104}], "highest_filled_eV": -10.259, "lowest_empty_eV": -0.176}, "etchant_with_its_waters": {"molecules": "Cl⁻ + H₃O⁺ + 2 H₂O", "highest_filled_eV": -9.665}}, "mechanism": "binding first: the metal takes a new group, beside its waters or in place of one, and the bond breaks afterwards", "lowest_path_found": [{"point": "the reactants' complex", "molecules": "SnZnH₁₅O₁₀⁺ + Cl⁻", "free_energy_at_25_C_kJ_per_mol": {"ωB97M-V": -142.0, "PBE0-D3(BJ)": -121.5, "r²SCAN-D4": -134.8, "LC-ωPBE-D3(BJ)": -130.6, "ωB97M-V in C-PCM": -165.5}, "energy_without_thermal_terms_by_ωB97M-V_kJ_per_mol": -206.4, "centre": "Sn6", "centre's_charge": 1.98, "centre's_neighbours": [{"atoms": "Sn6–O5", "group": "OH(Zn), which leaves", "length_ang": 2.086, "bond_order": 0.48, "charge": -0.98, "hydrogen_bonds_accepted": 0}, {"atoms": "Sn6–O7", "group": "OH", "length_ang": 2.011, "bond_order": 0.64, "charge": -0.95, "hydrogen_bonds_accepted": 0, "angle_from_the_leaving_atom": 87}, {"atoms": "Sn6–O8", "group": "OH", "length_ang": 2.03, "bond_order": 0.58, "charge": -0.9, "hydrogen_bonds_accepted": 1, "angle_from_the_leaving_atom": 87}, {"atoms": "Sn6–O9", "group": "OH", "length_ang": 2.045, "bond_order": 0.59, "charge": -0.97, "hydrogen_bonds_accepted": 0, "angle_from_the_leaving_atom": 174}, {"atoms": "Sn6–O11", "group": "OH", "length_ang": 2.024, "bond_order": 0.59, "charge": -0.9, "hydrogen_bonds_accepted": 1, "angle_from_the_leaving_atom": 84}]}, {"point": "saddle 1", "what": "Between the two ends of its descents, Sn6–Cl10 forms.", "unstable_mode_per_cm": "38i", "that_mode_mostly_changes": ["Sn6–Cl10"], "free_energy_at_25_C_kJ_per_mol": {"ωB97M-V": -126.2, "PBE0-D3(BJ)": -101.2, "r²SCAN-D4": -117.8, "LC-ωPBE-D3(BJ)": -113.0, "ωB97M-V in C-PCM": -143.5}, "energy_without_thermal_terms_by_ωB97M-V_kJ_per_mol": -190.1, "centre": "Sn6", "centre's_charge": 1.93, "centre's_neighbours": [{"atoms": "Sn6–O5", "group": "OH(Zn), which leaves", "length_ang": 2.076, "bond_order": 0.5, "charge": -0.96, "hydrogen_bonds_accepted": 0}, {"atoms": "Sn6–O7", "group": "OH", "length_ang": 2.01, "bond_order": 0.63, "charge": -0.96, "hydrogen_bonds_accepted": 0, "angle_from_the_leaving_atom": 104}, {"atoms": "Sn6–O8", "group": "OH", "length_ang": 2.031, "bond_order": 0.61, "charge": -0.96, "hydrogen_bonds_accepted": 0, "angle_from_the_leaving_atom": 147}, {"atoms": "Sn6–O9", "group": "OH", "length_ang": 2.036, "bond_order": 0.6, "charge": -0.97, "hydrogen_bonds_accepted": 0, "angle_from_the_leaving_atom": 89}, {"atoms": "Sn6–Cl10", "group": "Cl", "length_ang": 3.54, "bond_order": 0.08, "charge": -0.75, "hydrogen_bonds_accepted": 3, "angle_from_the_leaving_atom": 73}, {"atoms": "Sn6–O11", "group": "OH", "length_ang": 2.072, "bond_order": 0.51, "charge": -0.89, "hydrogen_bonds_accepted": 2, "angle_from_the_leaving_atom": 82}]}, {"point": "intermediate 1", "what": "an intermediate with the bond whole, and a new group other than water on the metal", "molecules": "SnZnH₁₃O₉Cl + H₂O", "free_energy_at_25_C_kJ_per_mol": {"ωB97M-V": -153.7, "PBE0-D3(BJ)": -137.3, "r²SCAN-D4": -152.4, "LC-ωPBE-D3(BJ)": -147.2, "ωB97M-V in C-PCM": -172.7}, "energy_without_thermal_terms_by_ωB97M-V_kJ_per_mol": -220.4, "centre": "Sn6", "centre's_charge": 1.82, "centre's_neighbours": [{"atoms": "Sn6–O5", "group": "OH(Zn), which leaves", "length_ang": 2.131, "bond_order": 0.43, "charge": -0.99, "hydrogen_bonds_accepted": 0}, {"atoms": "Sn6–O7", "group": "OH", "length_ang": 2.077, "bond_order": 0.51, "charge": -0.92, "hydrogen_bonds_accepted": 1, "angle_from_the_leaving_atom": 88}, {"atoms": "Sn6–O8", "group": "OH", "length_ang": 2.085, "bond_order": 0.48, "charge": -0.91, "hydrogen_bonds_accepted": 1, "angle_from_the_leaving_atom": 93}, {"atoms": "Sn6–O9", "group": "OH", "length_ang": 2.076, "bond_order": 0.5, "charge": -0.91, "hydrogen_bonds_accepted": 1, "angle_from_the_leaving_atom": 82}, {"atoms": "Sn6–Cl10", "group": "Cl", "length_ang": 2.521, "bond_order": 0.55, "charge": -0.58, "hydrogen_bonds_accepted": 0, "angle_from_the_leaving_atom": 88}, {"atoms": "Sn6–O11", "group": "OH", "length_ang": 2.057, "bond_order": 0.56, "charge": -0.98, "hydrogen_bonds_accepted": 0, "angle_from_the_leaving_atom": 176}]}, {"point": "saddle 2", "what": "Between the two ends of its descents, Sn6–O5 breaks.", "unstable_mode_per_cm": "122i", "that_mode_mostly_changes": ["O5–Sn6"], "free_energy_at_25_C_kJ_per_mol": {"ωB97M-V": -90.5, "PBE0-D3(BJ)": -78.6, "r²SCAN-D4": -90.4, "LC-ωPBE-D3(BJ)": -83.0, "ωB97M-V in C-PCM": -108.3}, "energy_without_thermal_terms_by_ωB97M-V_kJ_per_mol": -159.2, "centre": "Sn6", "centre's_charge": 1.83, "centre's_neighbours": [{"atoms": "Sn6–O5", "group": "OH(Zn), which leaves", "length_ang": 3.028, "bond_order": 0.08, "charge": -1.1, "hydrogen_bonds_accepted": 1}, {"atoms": "Sn6–O7", "group": "OH", "length_ang": 2.02, "bond_order": 0.61, "charge": -0.92, "hydrogen_bonds_accepted": 1, "angle_from_the_leaving_atom": 59}, {"atoms": "Sn6–O8", "group": "OH", "length_ang": 2.064, "bond_order": 0.52, "charge": -0.9, "hydrogen_bonds_accepted": 1, "angle_from_the_leaving_atom": 95}, {"atoms": "Sn6–O9", "group": "OH", "length_ang": 2.033, "bond_order": 0.58, "charge": -0.89, "hydrogen_bonds_accepted": 1, "angle_from_the_leaving_atom": 79}, {"atoms": "Sn6–Cl10", "group": "Cl", "length_ang": 2.508, "bond_order": 0.58, "charge": -0.56, "hydrogen_bonds_accepted": 0, "angle_from_the_leaving_atom": 83}, {"atoms": "Sn6–O11", "group": "OH", "length_ang": 2.012, "bond_order": 0.64, "charge": -0.95, "hydrogen_bonds_accepted": 0, "angle_from_the_leaving_atom": 167}]}, {"point": "the products' complex", "molecules": "SnH₅O₅Cl²⁻ + ZnH₁₀O₅²⁺", "free_energy_at_25_C_kJ_per_mol": {"ωB97M-V": -131.8, "PBE0-D3(BJ)": -115.7, "r²SCAN-D4": -130.6, "LC-ωPBE-D3(BJ)": -126.3, "ωB97M-V in C-PCM": -143.3}, "energy_without_thermal_terms_by_ωB97M-V_kJ_per_mol": -185.3, "centre": "Sn6", "centre's_charge": 1.82, "centre's_neighbours": [{"atoms": "Sn6–O5", "group": "OH₂(Zn), which leaves", "length_ang": 4.153, "bond_order": 0, "charge": -0.87, "hydrogen_bonds_accepted": 0}, {"atoms": "Sn6–O1", "group": "OH", "length_ang": 2.067, "bond_order": 0.54, "charge": -0.99, "hydrogen_bonds_accepted": 0}, {"atoms": "Sn6–O7", "group": "OH", "length_ang": 2.092, "bond_order": 0.47, "charge": -0.9, "hydrogen_bonds_accepted": 1}, {"atoms": "Sn6–O8", "group": "OH", "length_ang": 2.088, "bond_order": 0.47, "charge": -0.9, "hydrogen_bonds_accepted": 1}, {"atoms": "Sn6–O9", "group": "OH", "length_ang": 2.081, "bond_order": 0.49, "charge": -0.9, "hydrogen_bonds_accepted": 1}, {"atoms": "Sn6–Cl10", "group": "Cl", "length_ang": 2.546, "bond_order": 0.53, "charge": -0.61, "hydrogen_bonds_accepted": 0}, {"atoms": "Sn6–O11", "group": "OH", "length_ang": 2.067, "bond_order": 0.54, "charge": -0.99, "hydrogen_bonds_accepted": 0}]}], "barrier": {"at_25_C_kJ_per_mol": {"ωB97M-V": 63.2, "PBE0-D3(BJ)": 58.7, "r²SCAN-D4": 62.1, "LC-ωPBE-D3(BJ)": 64.2, "ωB97M-V in C-PCM": 64.4}, "range_over_the_methods_kJ_per_mol": 5.7, "that_range_as_percent_of_ωB97M-V's_barrier": 9, "by_ωB97M-V_it_runs": "from intermediate 1 to saddle 2", "its_parts_by_ωB97M-V_kJ_per_mol": {"energy_in_a_vacuum": 26.4, "the_continuum": 34.8, "zero_point_energy": 1.0, "thermal_enthalpy": -1.6, "minus_T_times_entropy": 2.6}, "the_same_rise_by_the_structures'_B3LYP-D4_kJ_per_mol": 60.1}, "rates": [{"celsius": 25, "barrier_by_ωB97M-V_kJ_per_mol": 63.2, "log10_of_the_rate_per_second_with_1_mol_per_L_of_etchant_with_its_parts_together": {"ωB97M-V": 1.7, "PBE0-D3(BJ)": 2.5, "r²SCAN-D4": 1.9, "LC-ωPBE-D3(BJ)": 1.5, "ωB97M-V in C-PCM": 1.5}}, {"celsius": 80, "barrier_by_ωB97M-V_kJ_per_mol": 63.9, "log10_of_the_rate_per_second_with_1_mol_per_L_of_etchant_with_its_parts_together": {"ωB97M-V": 3.4, "PBE0-D3(BJ)": 4.1, "r²SCAN-D4": 3.6, "LC-ωPBE-D3(BJ)": 3.3, "ωB97M-V in C-PCM": 3.2}}], "another_path": {"mechanism": "binding first: the metal takes a new group, beside its waters or in place of one, and the bond breaks afterwards", "points": ["the reactants' complex", "saddle 1", "intermediate 1", {"point": "saddle 3", "what": "Between the two ends of its descents, H14 moves from O13 to O5 and H27 moves from O8 to O13.", "unstable_mode_per_cm": "538i", "that_mode_mostly_changes": ["O13–H14", "O5–H14"], "free_energy_at_25_C_kJ_per_mol": {"ωB97M-V": -94.8, "PBE0-D3(BJ)": -93.1, "r²SCAN-D4": -106.0, "LC-ωPBE-D3(BJ)": -95.7, "ωB97M-V in C-PCM": -107.8}, "energy_without_thermal_terms_by_ωB97M-V_kJ_per_mol": -155.4, "centre": "Sn6", "centre's_charge": 1.82, "centre's_neighbours": [{"atoms": "Sn6–O5", "group": "OH₂(Zn), which leaves", "length_ang": 2.305, "bond_order": 0.27, "charge": -0.85, "hydrogen_bonds_accepted": 0}, {"atoms": "Sn6–O7", "group": "OH", "length_ang": 2.04, "bond_order": 0.58, "charge": -0.97, "hydrogen_bonds_accepted": 0, "angle_from_the_leaving_atom": 83}, {"atoms": "Sn6–O8", "group": "OH", "length_ang": 2.069, "bond_order": 0.54, "charge": -0.92, "hydrogen_bonds_accepted": 1, "angle_from_the_leaving_atom": 86}, {"atoms": "Sn6–O9", "group": "OH", "length_ang": 2.076, "bond_order": 0.51, "charge": -0.9, "hydrogen_bonds_accepted": 1, "angle_from_the_leaving_atom": 83}, {"atoms": "Sn6–Cl10", "group": "Cl", "length_ang": 2.467, "bond_order": 0.62, "charge": -0.55, "hydrogen_bonds_accepted": 0, "angle_from_the_leaving_atom": 177}, {"atoms": "Sn6–O11", "group": "OH", "length_ang": 2.066, "bond_order": 0.51, "charge": -0.89, "hydrogen_bonds_accepted": 1, "angle_from_the_leaving_atom": 88}], "other_changing_bonds": [{"atoms": "O5–H14", "length_ang": 1.204, "bond_order": 0.43}, {"atoms": "O13–H14", "length_ang": 1.212, "bond_order": 0.41}]}, {"point": "intermediate 2", "what": "an intermediate with the bond whole, and a new group other than water on the metal", "molecules": "SnZnH₁₃O₉Cl + H₂O", "free_energy_at_25_C_kJ_per_mol": {"ωB97M-V": -107.3, "PBE0-D3(BJ)": -92.9, "r²SCAN-D4": -107.6, "LC-ωPBE-D3(BJ)": -101.7, "ωB97M-V in C-PCM": -119.8}, "energy_without_thermal_terms_by_ωB97M-V_kJ_per_mol": -168.2, "centre": "Sn6", "centre's_charge": 1.82, "centre's_neighbours": [{"atoms": "Sn6–O5", "group": "OH₂(Zn), which leaves", "length_ang": 2.326, "bond_order": 0.24, "charge": -0.74, "hydrogen_bonds_accepted": 0}, {"atoms": "Sn6–O7", "group": "OH", "length_ang": 2.065, "bond_order": 0.51, "charge": -0.89, "hydrogen_bonds_accepted": 1, "angle_from_the_leaving_atom": 84}, {"atoms": "Sn6–O8", "group": "OH", "length_ang": 2.04, "bond_order": 0.58, "charge": -0.97, "hydrogen_bonds_accepted": 0, "angle_from_the_leaving_atom": 86}, {"atoms": "Sn6–O9", "group": "OH", "length_ang": 2.074, "bond_order": 0.51, "charge": -0.89, "hydrogen_bonds_accepted": 1, "angle_from_the_leaving_atom": 83}, {"atoms": "Sn6–Cl10", "group": "Cl", "length_ang": 2.469, "bond_order": 0.61, "charge": -0.55, "hydrogen_bonds_accepted": 0, "angle_from_the_leaving_atom": 177}, {"atoms": "Sn6–O11", "group": "OH", "length_ang": 2.042, "bond_order": 0.57, "charge": -0.97, "hydrogen_bonds_accepted": 0, "angle_from_the_leaving_atom": 83}], "imaginary_modes_counted_as_real_per_cm": ["45i"]}, {"point": "saddle 4", "what": "Between the two ends of its descents, Sn6–O5 breaks.", "unstable_mode_per_cm": "81i", "that_mode_mostly_changes": ["O5–Sn6"], "free_energy_at_25_C_kJ_per_mol": {"ωB97M-V": -89.9, "PBE0-D3(BJ)": -86.8, "r²SCAN-D4": -91.2, "LC-ωPBE-D3(BJ)": -91.0, "ωB97M-V in C-PCM": -102.5}, "energy_without_thermal_terms_by_ωB97M-V_kJ_per_mol": -155.0, "centre": "Sn6", "centre's_charge": 1.83, "centre's_neighbours": [{"atoms": "Sn6–O5", "group": "OH₂(Zn), which leaves", "length_ang": 3.342, "bond_order": 0.04, "charge": -0.86, "hydrogen_bonds_accepted": 0}, {"atoms": "Sn6–O7", "group": "OH", "length_ang": 2.054, "bond_order": 0.55, "charge": -0.88, "hydrogen_bonds_accepted": 1, "angle_from_the_leaving_atom": 85}, {"atoms": "Sn6–O8", "group": "OH", "length_ang": 2.036, "bond_order": 0.58, "charge": -0.9, "hydrogen_bonds_accepted": 1, "angle_from_the_leaving_atom": 79}, {"atoms": "Sn6–O9", "group": "OH", "length_ang": 2.041, "bond_order": 0.57, "charge": -0.9, "hydrogen_bonds_accepted": 1, "angle_from_the_leaving_atom": 75}, {"atoms": "Sn6–Cl10", "group": "Cl", "length_ang": 2.399, "bond_order": 0.71, "charge": -0.48, "hydrogen_bonds_accepted": 0, "angle_from_the_leaving_atom": 175}, {"atoms": "Sn6–O11", "group": "OH", "length_ang": 2.041, "bond_order": 0.56, "charge": -0.88, "hydrogen_bonds_accepted": 1, "angle_from_the_leaving_atom": 74}], "other_imaginary_modes_counted_as_real_per_cm": ["69i"]}, "the products' complex"], "barrier_at_25_C_kJ_per_mol": {"ωB97M-V": 63.8, "PBE0-D3(BJ)": 50.5, "r²SCAN-D4": 61.3, "LC-ωPBE-D3(BJ)": 56.2, "ωB97M-V in C-PCM": 70.2}}, "net_reaction": {"about": "That bond's reaction with the neutral reagent, between separate molecules in the continuum with no explicit water, each at 1 mol/L but for water, which is pure. Against eight measured equilibria, ωB97M-V's net reactions are 28 kJ/mol (109%) too favourable for the four in which HF replaces a borate's OH, and 6 (47%) off on average for the rest.", "smiles": "Cl + [OH][Zn](<-[OH2])(<-[OH2])[O][Sn]([OH])([OH])[OH] >> [OH][Sn]([OH])([OH])[Cl] + [OH][Zn]([OH])(<-[OH2])<-[OH2]", "free_energy_at_25_C_kJ_per_mol": {"ωB97M-V": -55.7, "PBE0-D3(BJ)": -56.8, "r²SCAN-D4": -51.2, "LC-ωPBE-D3(BJ)": -53.5, "CCSD(T)": -53.7, "ωB97M-V in C-PCM": -40.7}, "energy_without_thermal_terms_by_ωB97M-V_kJ_per_mol": -29.7}, "starts_in_the_search": 11428, "series": ["Sn(OH)₃ bound to a metal through O, in which what changes is the group that leaves", "Sn(OH)₃–OZn(OH)(H₂O)₂ with each etchant"], "structures_ang": {"the separate cluster": ["O 1.098 -1.063 3.352", "Zn 0.649 -0.524 1.598", "O 0.234 1.559 1.479", "O -1.304 -1.234 1.210", "O 1.498 -0.805 -0.123", "Sn 0.524 -0.113 -1.642", "O 1.264 -0.214 -3.478", "O -1.283 -0.991 -1.502", "O 0.291 1.840 -1.240", "H 2.000 -0.791 3.575", "H 0.158 1.841 0.530", "H -0.598 1.819 1.905", "H -2.008 -0.744 1.663", "H -1.501 -1.165 0.239", "H 1.357 -1.136 -3.773", "H -1.971 -0.546 -2.026", "H -0.407 2.266 -1.766"], "the reactants' complex": ["O -1.691 -0.877 -0.137", "Zn 0.272 -0.970 0.673", "O -0.181 0.454 2.180", "O -0.519 -2.570 1.898", "O 1.001 0.466 -0.609", "Sn 0.060 2.233 -1.194", "O 1.778 2.726 -2.117", "O -0.098 2.686 0.778", "O -1.026 3.838 -1.846", "Cl -1.853 -4.016 -0.537", "O -1.323 0.987 -1.989", "O 2.215 -1.206 1.582", "O 0.864 -2.526 -0.728", "H -0.697 3.435 0.930", "H -0.218 1.353 1.739", "H -1.054 0.314 2.577", "H -0.999 -3.190 1.296", "H 0.177 -3.103 2.314", "H 1.681 3.570 -2.586", "H -1.943 -1.764 -0.472", "H -0.581 4.672 -1.632", "H 1.951 0.597 -0.470", "H -1.680 -0.248 -0.911", "H -2.081 1.483 -2.338", "H 2.240 -0.973 2.524", "H 2.576 -2.106 1.530", "H 0.085 -3.121 -0.852", "H 1.042 -2.145 -1.603"], "saddle 1": ["O -2.099 -1.127 0.446", "Zn -0.975 0.665 0.797", "O -1.093 0.345 2.917", "O -1.076 0.986 -1.340", "O 0.770 -0.443 0.672", "Sn 1.618 -1.417 -0.953", "O 2.050 -3.251 -0.254", "O 2.006 -1.400 -2.946", "O 3.431 -0.640 -0.447", "Cl 1.889 2.059 -1.566", "O -0.372 -1.654 -1.477", "O 0.226 2.422 1.007", "O -2.728 1.860 1.062", "H -2.067 -1.727 1.208", "H -1.155 1.159 3.444", "H -0.321 -0.127 3.268", "H -0.231 1.430 -1.585", "H -0.961 0.067 -1.683", "H 1.302 -3.858 -0.371", "H 2.936 -1.162 -3.092", "H 3.388 0.307 -0.674", "H 1.477 -0.011 1.176", "H -1.550 -1.557 -0.266", "H -0.476 -2.184 -2.282", "H 0.848 2.444 0.234", "H -0.275 3.253 0.962", "H -3.451 1.406 1.525", "H -3.112 2.156 0.220"], "intermediate 1": ["O -0.995 -0.684 -1.958", "Zn 0.207 -1.590 -0.562", "O 0.638 -3.591 -0.887", "O -1.381 -2.261 0.661", "O 0.723 -0.231 0.808", "Sn 0.743 1.867 0.436", "O -0.892 2.027 1.707", "O -0.611 1.700 -1.140", "O 2.275 1.336 -0.860", "Cl 2.305 2.127 2.399", "O 0.906 3.879 0.038", "O -2.498 -0.103 1.724", "O 1.959 -1.114 -1.634", "H -0.917 0.306 -1.683", "H 0.386 -4.203 -0.176", "H 1.563 -3.793 -1.102", "H -1.838 -1.471 1.076", "H -2.069 -2.761 0.196", "H -0.611 2.283 2.600", "H -1.447 2.135 -0.915", "H 2.393 2.019 -1.537", "H 0.251 -0.391 1.639", "H -1.930 -0.920 -1.856", "H 1.514 4.292 0.669", "H -1.885 0.691 1.749", "H -2.793 -0.229 2.639", "H 2.139 -0.135 -1.433", "H 1.864 -1.185 -2.596"], "saddle 2": ["O -0.820 -0.700 -1.740", "Zn 0.178 -1.623 -0.185", "O 0.487 -3.657 -0.467", "O -1.768 -2.091 0.614", "O 0.780 -0.633 1.363", "Sn 0.751 2.214 0.332", "O -0.608 1.582 1.686", "O -0.465 1.818 -1.288", "O 2.211 1.385 -0.815", "Cl 2.481 2.558 2.114", "O 0.529 4.195 0.054", "O -2.849 0.360 0.792", "O 2.003 -1.231 -1.275", "H -1.354 2.176 -1.138", "H 1.118 -3.891 -1.168", "H -0.310 -4.186 -0.639", "H -1.719 -2.496 1.494", "H -2.240 -1.220 0.744", "H -0.214 0.692 1.884", "H -0.708 0.305 -1.608", "H 3.066 1.486 -0.367", "H 1.741 -0.645 1.467", "H -1.776 -0.861 -1.724", "H 1.047 4.696 0.705", "H -2.073 0.901 1.104", "H -3.539 0.493 1.460", "H 2.120 -0.242 -1.168", "H 1.927 -1.385 -2.229"], "the products' complex": ["O 0.752 -3.198 2.537", "Zn -0.496 0.824 -1.790", "O -1.296 1.677 -0.141", "O -1.505 0.852 -3.600", "O 1.366 0.083 -1.566", "Sn 0.406 -1.177 2.273", "O -0.017 0.831 1.863", "O 1.651 -1.181 0.597", "O -1.225 -1.679 1.084", "Cl -1.149 -1.086 4.287", "O 2.001 -0.624 3.465", "O -1.432 -0.973 -1.364", "O 0.338 2.683 -2.501", "H 2.075 0.742 -1.605", "H -1.236 2.645 -0.145", "H -0.771 1.355 0.697", "H -1.345 -1.255 -0.381", "H -0.321 3.355 -2.742", "H 0.725 1.395 2.126", "H 2.006 -2.069 0.441", "H -2.060 -1.570 1.564", "H 1.489 -0.440 -0.675", "H -1.018 1.189 -4.370", "H 1.689 -0.472 4.370", "H -1.106 -1.719 -1.889", "H -1.894 0.005 -3.877", "H 0.919 3.118 -1.855", "H 1.453 -3.310 3.197"], "saddle 3": ["O -1.573 -2.129 -1.360", "Zn -1.064 -0.193 -1.584", "O -2.285 0.708 -0.236", "O -0.864 1.004 -3.040", "O 0.663 -0.479 -0.487", "Sn 0.584 -1.064 1.742", "O 2.236 -2.157 1.255", "O 1.746 0.615 2.076", "O -0.697 -2.537 1.036", "Cl 0.481 -1.812 4.090", "O -1.049 0.188 1.924", "O 0.034 3.069 -1.588", "O 1.872 1.598 -0.384", "H 1.298 0.542 -0.535", "H -2.350 1.667 -0.365", "H -1.836 0.564 0.676", "H -0.285 2.355 -2.217", "H -0.213 0.687 -3.683", "H 2.031 -3.104 1.302", "H 2.647 0.360 2.330", "H -1.439 -2.672 1.646", "H 1.208 -1.162 -0.916", "H -2.523 -2.319 -1.421", "H -0.798 0.995 2.400", "H 0.363 3.788 -2.149", "H 1.220 2.284 -0.721", "H 1.874 1.567 0.614", "H -1.282 -2.363 -0.406"], "intermediate 2": ["O -0.956 -1.748 -1.168", "Zn -0.850 0.242 -1.537", "O -1.674 1.298 -0.013", "O 0.325 1.185 -2.733", "O 1.046 -0.035 -0.098", "Sn 0.873 -0.716 2.119", "O -0.560 0.766 2.230", "O 2.297 0.689 2.521", "O -0.596 -1.971 1.364", "Cl 0.581 -1.495 4.444", "O 2.295 -2.074 1.568", "O -2.681 0.284 -2.661", "O 1.878 2.285 -0.943", "H 1.488 0.861 -0.259", "H -1.252 1.105 0.900", "H -2.630 1.178 0.089", "H -3.353 -0.357 -2.377", "H 1.337 2.005 -1.749", "H -0.202 1.564 2.648", "H 3.149 0.259 2.692", "H -1.447 -1.800 1.796", "H 1.611 -0.682 -0.555", "H -1.800 -2.155 -1.417", "H 1.905 -2.960 1.511", "H -2.569 0.130 -3.614", "H -0.177 1.725 -3.361", "H 2.801 2.312 -1.236", "H -0.840 -1.895 -0.160"], "saddle 4": ["O 2.062 1.774 -0.081", "Zn 1.979 0.226 1.256", "O 0.504 0.830 2.521", "O 3.587 -0.217 2.152", "O 0.883 -1.048 0.185", "Sn -1.718 0.866 -0.675", "O -1.249 1.969 0.992", "O -2.606 -0.469 0.580", "O -1.662 -0.592 -2.102", "Cl -3.533 2.197 -1.507", "O -0.077 1.693 -1.564", "O -1.049 -2.555 1.195", "O 0.866 -1.407 -2.455", "H 0.980 -1.224 -0.789", "H -0.213 1.302 1.978", "H 0.779 1.446 3.218", "H -1.292 -3.320 0.652", "H 4.188 -0.692 1.561", "H -0.857 2.821 0.741", "H -2.836 -0.040 1.420", "H -2.272 -1.316 -1.884", "H 0.223 -1.690 0.568", "H 1.259 1.759 -0.699", "H 0.114 1.262 -2.413", "H -1.713 -1.847 0.969", "H 0.905 -2.332 -2.738", "H -0.102 -1.172 -2.436", "H 2.850 1.776 -0.647"]}, "run_times": ["search by a learned potential (OrbMol-v2) plus a model of solvation (28 atoms): 667 s on 32 vCPUs (AMD EPYC).", "convergence of saddles, with the descents to their ends, by B3LYP-D4 in C-PCM water, in PySCF, 5 runs (28 atoms): 678 to 1,021 s each on 16 vCPUs (AMD EPYC, Intel Xeon).", "relaxation of the lowest candidates by B3LYP-D4 in C-PCM water, in PySCF, 8 runs (28 atoms): 346 to 1,274 s each on 16 vCPUs (AMD EPYC, Intel Xeon).", "search by a learned potential (OrbMol-v2) plus a model of solvation, 7 runs (11 to 28 atoms): 84 to 2,021 s each on 16 vCPUs (AMD EPYC, Intel Xeon).", "vibrations by B3LYP-D4 in C-PCM water, in PySCF, 10 runs (28 atoms): 843 to 1,443 s each on 32 vCPUs (AMD EPYC, Intel Xeon).", "def2-TZVPD single points in PySCF, in four functionals in SMD water, and in ωB97M-V also in C-PCM and a vacuum, 13 runs (28 atoms): 776 to 1,291 s each on 8 vCPUs (AMD EPYC, Intel Xeon).", "relaxation of the lowest candidates by B3LYP-D4 in C-PCM water, in PySCF (17 atoms): 304 s on 8 vCPUs (AMD EPYC).", "vibrations by B3LYP-D4 in C-PCM water, in PySCF (17 atoms): 449 s on 16 vCPUs (AMD EPYC).", "relaxation of the lowest candidates by B3LYP-D4 in C-PCM water, in PySCF, 4 runs (2 to 11 atoms): 16 to 324 s each on 4 vCPUs (AMD EPYC, Intel Xeon).", "vibrations by B3LYP-D4 in C-PCM water, in PySCF, 4 runs (2 to 11 atoms): 7 to 200 s each on 4 vCPUs (AMD EPYC).", "search by a learned potential (OrbMol-v2) plus a model of solvation, 2 runs (2 to 8 atoms): 9 to 180 s each on 4 vCPUs (AMD EPYC).", "def2-TZVPD single points in PySCF, in four functionals in SMD water, and in ωB97M-V also in C-PCM and a vacuum, 5 runs (2 to 17 atoms): 9 to 752 s each on 4 vCPUs (AMD EPYC)."]}